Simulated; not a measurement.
{"material": "Cd(0001) on LiYF₄(101) (scheelite structure)", "family": "metal films on oxides and halides", "design": {"metal": "Cd(0001)", "substrate": "LiYF4(101)"}, "interface": "Cd(0001) on LiYF₄(101) (scheelite structure)", "metal_structure": "hcp", "model": "A clean film on a clean face, at 0 K. It is strained to a common cell with at least six of its atoms to a layer, and never to a smaller one or a multiple of that, even where the two lattices match, so it usually meets the face at many different sites. The work of adhesion is the work to part them, or twice the metal's surface energy if that is less. The contact angle follows from it by the Young–Dupré equation.", "method": "r²SCAN+rVV10 with PAW at 450 eV, in the DFT code. The learned potential PET-MAD searched for the face's reconstruction and the film's placing, and DFT relaxed the lowest that it found, with the ceramic's lower half held and the film's outer layers rigid. There is no dipole correction. Each material's crystal and surface energy, and an insulator's band edges, were calculated once beforehand, and aren't among this design's timed runs.", "check_against_measurements": {"summary": "The work of adhesion was compared with published wetting, mostly read at second hand (Harding 1970, Ogino 1973, Li 1992, Gladkikh 2015, and others). Nearly all is of liquid drops, whose works were divided by 0.78, the median ratio of the liquids' measured tensions to the calculated surface energies. On 46 pairs, changes were 0.73 J/m² off, against 0.84 for predicting none, but changes of substrate alone were no better than predicting none, and Fe, Co and Ni on silica came out about 1 J/m² too low. So the least change is supported only for a change of metal. A single contact angle, fitted to all pairs, does better, at 0.60. Pairs that reacted in the laboratory were left out, though some are allowed here, such as Ti on MgO. The angle was not scored, and the height and the barrier are unchecked. Three pairs that were found later, on Y₂O₃ and BaTiO₃, were missed by 0.4 to 0.6 J/m², and leave those figures nearly as they are. Only 16 of the listed crystals were compared, so the rest are unchecked, as are films of Sb, Bi and compounds.", "properties": {"work of adhesion": {"bar": "missed, with an error in a change of 0.73 J/m² where at most 0.45 was allowed, and 73% of signs right where 80% were needed", "least_change_taken_as_resolved": "0.8 J/m²"}}, "failed": {"a work of adhesion's change between two substrates": "an error in a change of 0.68 J/m², against a bar of 0.45 and 0.60 for predicting no change"}}, "work_of_adhesion_J_per_m2": 0.32, "work_to_part_J_per_m2": 0.32, "work_to_part_before_sides_relax_J_per_m2": 0.35, "work_to_part_by_PET_MAD_J_per_m2": 0.2, "given_back_as_sides_relax_J_per_m2": {"film": 0.01, "ceramic": 0.02}, "contact_angle_degrees": 108, "metal_surface_energy_J_per_m2": 0.46, "ceramic_surface_energy_mean_of_both_faces_J_per_m2": 0.81, "first_layer_above_highest_ceramic_atom_angstrom": 2.56, "first_layer_to_nearest_ceramic_atom": {"Cd–F": {"least_angstrom": 2.49, "mean_angstrom": 3.37, "film_atoms": 8, "film_atoms_near_the_least": 2, "near_means_within_angstrom": 0.35}, "Cd–Li": {"least_angstrom": 3.28, "mean_angstrom": 3.6, "film_atoms": 8, "film_atoms_near_the_least": 4, "near_means_within_angstrom": 0.35}, "Cd–Y": {"least_angstrom": 4.04, "mean_angstrom": 4.57, "film_atoms": 8, "film_atoms_near_the_least": 3, "near_means_within_angstrom": 0.35}}, "in_the_top_angstrom_of_a_cell_of_the_bare_face": "2 F and 1 Li", "area_angstrom2": 60.9, "film_principal_strains": [-0.0012, -0.0015], "angle_as_laid_between_film_shortest_in_plane_bond_and_face_shortest_repeat_degrees": 30.0, "k_mesh": [5, 2, 1], "electron_barrier_with_HSE06_edges_eV": 3.71, "ceramic_HSE06_gap_on_its_mesh_eV": 10.41, "barrier_range_over_the_middle_atoms_eV": 0.39, "barrier_definition": "The bulk's HSE06 conduction edge, lined up on the electrostatic potential at the slab's middle atoms, less the slab's r²SCAN+rVV10 Fermi level. The range is the span of those atoms' line-ups. That span is between single sites of a thin, relaxed slab, and isn't the mean's error. In 173 test designs the innermost atoms alone moved the mean by at most about 0.25 eV.", "bulk_HSE06_and_r2SCAN_edges_seconds_on_16_CPUs": 134, "crystals": ["LiYF₄ is indexed in I41/a, with a = 5.135 Å, c = 10.692 Å, as DFT relaxed it. It started from the Crystallography Open Database's entry 2001129, which PET-MAD relaxed first."], "structure_relaxed_by_PET_MAD": {"cell_angstrom": [[2.04, 4.712, 0.0], [-10.885, 4.712, 0.0], [0.0, 0.0, 31.02]], "elements": ["F", "F", "Li", "Li", "F", "F", "F", "F", "F", "F", "Y", "Y", "Y", "Y", "F", "F", "F", "F", "F", "F", "Li", "Li", "F", "F", "F", "F", "Li", "Li", "F", "F", "F", "F", "F", "F", "Y", "Y", "Y", "Y", "F", "F", "F", "F", "F", "F", "Li", "Li", "F", "F", "Cd", "Cd", "Cd", "Cd", "Cd", "Cd", "Cd", "Cd", "Cd", "Cd", "Cd", "Cd", "Cd", "Cd", "Cd", "Cd", "Cd", "Cd", "Cd", "Cd", "Cd", "Cd", "Cd", "Cd", "Cd", "Cd", "Cd", "Cd", "Cd", "Cd", "Cd", "Cd"], "positions_angstrom": [[1.098, 3.417, 5.5], [-5.364, 3.417, 5.5], [-3.86, 4.173, 6.134], [-8.283, 8.885, 6.134], [-0.86, 5.033, 6.428], [-7.322, 5.033, 6.428], [-2.581, 2.977, 6.702], [-7.004, 7.689, 6.702], [-3.488, 5.803, 6.956], [-9.95, 5.803, 6.956], [-0.335, 3.004, 7.017], [-6.797, 3.004, 7.017], [-1.54, 6.232, 8.127], [-8.002, 6.232, 8.127], [-4.878, 3.411, 8.118], [-9.301, 8.123, 8.118], [-1.309, 1.492, 8.408], [-5.731, 6.204, 8.408], [-1.004, 4.167, 8.845], [-7.466, 4.167, 8.845], [-0.343, 0.148, 9.305], [-4.766, 4.86, 9.305], [-3.144, 5.722, 9.685], [-9.607, 5.722, 9.685], [-3.144, 2.531, 10.149], [-7.568, 7.239, 10.156], [-1.49, 3.345, 10.425], [-7.958, 3.35, 10.428], [1.167, 4.097, 10.954], [-5.298, 4.099, 10.945], [-0.567, 2.035, 11.4], [-4.99, 6.755, 11.397], [-1.45, 4.777, 11.725], [-7.918, 4.778, 11.737], [-4.758, 2.015, 11.646], [-9.184, 6.725, 11.655], [0.512, 5.234, 12.776], [-5.946, 5.234, 12.769], [-2.82, 2.383, 12.877], [-7.245, 7.095, 12.892], [-3.718, 5.275, 13.101], [-10.18, 5.267, 13.112], [1.008, 3.209, 13.39], [-5.429, 3.21, 13.382], [-2.398, 4.06, 13.458], [-8.846, 4.065, 13.494], [-0.969, 4.78, 14.33], [-7.373, 4.75, 14.351], [-4.016, 5.988, 16.925], [-1.656, 7.769, 17.13], [-6.707, 7.172, 17.229], [-4.377, 8.943, 16.726], [-9.441, 8.36, 16.99], [-7.072, 10.137, 17.135], [-12.172, 9.538, 16.774], [-9.804, 11.314, 17.142], [-4.998, 7.373, 19.92], [-2.635, 9.151, 19.877], [-7.743, 8.552, 19.97], [-5.35, 10.303, 19.912], [-10.468, 9.734, 19.914], [-8.083, 11.506, 19.93], [-2.296, 6.198, 19.882], [-10.802, 12.69, 19.913], [-3.984, 5.998, 22.734], [-1.603, 7.765, 22.734], [-6.705, 7.176, 22.734], [-4.325, 8.943, 22.734], [-9.426, 8.354, 22.734], [-7.046, 10.121, 22.734], [-12.148, 9.532, 22.734], [-9.767, 11.299, 22.734], [-5.004, 7.372, 25.52], [-2.624, 9.139, 25.52], [-7.726, 8.55, 25.52], [-5.345, 10.317, 25.52], [-10.447, 9.728, 25.52], [-8.066, 11.495, 25.52], [-2.283, 6.194, 25.52], [-10.788, 12.673, 25.52]]}, "structure_relaxed_by_DFT": {"cell_angstrom": [[2.04, 4.712, 0.0], [-10.885, 4.712, 0.0], [0.0, 0.0, 31.02]], "elements": ["F", "F", "Li", "Li", "F", "F", "F", "F", "F", "F", "Y", "Y", "Y", "Y", "F", "F", "F", "F", "F", "F", "Li", "Li", "F", "F", "F", "F", "Li", "Li", "F", "F", "F", "F", "F", "F", "Y", "Y", "Y", "Y", "F", "F", "F", "F", "F", "F", "Li", "Li", "F", "F", "Cd", "Cd", "Cd", "Cd", "Cd", "Cd", "Cd", "Cd", "Cd", "Cd", "Cd", "Cd", "Cd", "Cd", "Cd", "Cd", "Cd", "Cd", "Cd", "Cd", "Cd", "Cd", "Cd", "Cd", "Cd", "Cd", "Cd", "Cd", "Cd", "Cd", "Cd", "Cd"], "positions_angstrom": [[1.098, 3.417, 5.5], [-5.364, 3.417, 5.5], [-3.86, 4.173, 6.134], [-8.283, 8.885, 6.134], [-0.86, 5.033, 6.428], [-7.322, 5.033, 6.428], [-2.581, 2.977, 6.702], [-7.004, 7.689, 6.702], [-3.488, 5.803, 6.956], [-9.95, 5.803, 6.956], [-0.335, 3.004, 7.017], [-6.797, 3.004, 7.017], [-1.54, 6.232, 8.127], [-8.002, 6.232, 8.127], [-4.878, 3.411, 8.118], [-9.301, 8.123, 8.118], [-1.309, 1.492, 8.408], [-5.731, 6.204, 8.408], [-1.004, 4.167, 8.845], [-7.466, 4.167, 8.845], [-0.343, 0.148, 9.305], [-4.766, 4.86, 9.305], [-3.144, 5.722, 9.685], [-9.607, 5.722, 9.685], [-3.148, 2.569, 10.097], [-7.572, 7.276, 10.105], [-1.496, 3.358, 10.455], [-7.963, 3.363, 10.454], [1.198, 4.079, 10.942], [-5.265, 4.085, 10.935], [-0.556, 2.044, 11.4], [-4.98, 6.772, 11.403], [-1.35, 4.883, 11.55], [-7.816, 4.883, 11.559], [-4.73, 2.011, 11.658], [-9.157, 6.719, 11.668], [0.5, 5.228, 12.752], [-5.959, 5.23, 12.748], [-2.803, 2.411, 12.863], [-7.24, 7.117, 12.888], [-3.701, 5.272, 13.058], [-10.16, 5.252, 13.066], [1.067, 3.223, 13.393], [-5.354, 3.231, 13.383], [-2.657, 3.976, 13.819], [-9.085, 3.975, 13.846], [-1.06, 4.735, 14.187], [-7.462, 4.688, 14.208], [-4.019, 6.015, 16.717], [-1.643, 7.784, 16.831], [-6.737, 7.182, 16.877], [-4.367, 8.951, 16.641], [-9.451, 8.372, 16.75], [-7.085, 10.146, 16.857], [-12.167, 9.564, 16.662], [-9.79, 11.332, 16.817], [-5.028, 7.373, 19.56], [-2.654, 9.142, 19.557], [-7.762, 8.553, 19.6], [-5.368, 10.309, 19.549], [-10.483, 9.73, 19.544], [-8.099, 11.502, 19.576], [-2.317, 6.191, 19.538], [-10.82, 12.679, 19.571], [-4.003, 6.022, 22.317], [-1.622, 7.789, 22.317], [-6.724, 7.2, 22.317], [-4.343, 8.967, 22.317], [-9.445, 8.378, 22.317], [-7.065, 10.145, 22.317], [-12.166, 9.556, 22.317], [-9.786, 11.323, 22.317], [-5.023, 7.396, 25.103], [-2.643, 9.164, 25.103], [-7.744, 8.574, 25.103], [-5.364, 10.342, 25.103], [-10.466, 9.752, 25.103], [-8.085, 11.52, 25.103], [-2.302, 6.218, 25.103], [-10.806, 12.698, 25.103]]}, "run_times": ["search of a film's placings with PET-MAD (80 atoms): 45 s on 16 vCPUs (AMD EPYC).", "r²SCAN+rVV10 relaxation of a slab, 5 runs (32 to 80 atoms): 42 to 334 s each on 16 vCPUs (AMD EPYC).", "r²SCAN+rVV10 levels of a slab (80 atoms): 52 s on 16 vCPUs (Intel Xeon)."]}